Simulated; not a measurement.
{"formula": "Rb3Li2RhF9", "space_group": "P-3m1", "property": "magnetic ground state among collinear orders", "method": {"name": "r²SCAN", "program": "dft", "known_error": "On insulators without a U in our tests, it told rightly whether a magnet has a net moment or is an antiferromagnet in 124 of 135, missed measured ordered moments by 0.4 μB on average, and gave an order to 9 of 22 that really have none. Its competing phases and elements may have used any of our builds. Put on one zero, their energies agreed within 0.13 meV per atom in nine of ten, but about one magnetic run in fifty ended in another state."}, "notes": ["The moments are spins alone, and a site's is that within a sphere whose radius is about 0.4 of its atom's shortest bond. That holds only a third to three quarters of a 4d or 5d ion's spin.", "A label such as F2 counts that element's sites, in the structure's order."], "caution": "Some of these results are doubtful; see the notes after them.", "values": {"magnetic_order": "ferromagnetic", "kind_of_order_is_decided_in_this_method": false, "net_moment_μB_per_formula_unit": 1.0, "magnetisation_T": 0.052, "site_moments_μB": {"Rh": 0.58, "F2": 0.04}, "list_of_orders": [{"order": "spins opposed in none of the Rh–Rh pairs at 5.88 Å and all at 7.48 Å", "energy_meV_per_magnetic_atom": 0.0}, {"order": "parallel spins", "energy_meV_per_magnetic_atom": 0}, {"order": "spins opposed in 2/3 of the Rh–Rh pairs at 5.88 Å and all at 7.48 Å", "energy_meV_per_magnetic_atom": 0.2}, {"order": "spins opposed in 2/3 of the Rh–Rh pairs at 5.88 Å and none at 7.48 Å", "energy_meV_per_magnetic_atom": 0.2}]}, "structure": {"cell": {"a": 5.883, "c": 7.478}, "sites": [["Rb", "1a", 0, 0, 0], ["Rb", "2d", "1/3", "2/3", 0.3132], ["Li", "2d", "1/3", "2/3", 0.9082], ["Rh", "1b", 0, 0, 0.5], ["F", "3e", 0.5, 0, 0], ["F", "6i", 0.1538, 0.8462, 0.6487]], "relaxed_in": "r²SCAN", "starting_structure": "a calculated one from the Alexandria database"}, "ground_state": {"method": "r²SCAN", "program": "dft", "energy_above_hull_meV_per_atom": 22}, "notes_on_the_results": {"notes": ["By their coarse meshes of k-points, the list's energies can be several meV off.", "The lowest orders that were compared lie within 1 meV per magnetic atom of each other, so in this method the crystal would order only below about 10 K, if at all, unless other pairs of spins couple more strongly.", "The magnetic order is undecided, since the lowest states are too close to rank with confidence. One of them has opposed spins and no net moment, and the values are for another.", "This is the lowest state found from five collinear starts. The list's distances and energies, per Rh, are from rougher runs with fewer k-points, on the structure relaxed from parallel spins. With the full k-points, and relaxed only where that promised a gain, the best other state lies within 0.1 meV per Rh of it. In the rougher runs, an opposed order at +0.2 meV per Rh has a gap in r²SCAN that is 0.08 eV wider than parallel spins'. The list leaves out the state without moments, which lies at +286.", "Without a U, the gap in r²SCAN of a compound with moments on an open d shell can be several times too narrow.", "The ground state leaves out spin–orbit coupling, which is strong on Rh, and can change or remove the moments, and with them the order and any gap."]}}